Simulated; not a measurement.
{"series": "Responses to fields and strains: Fluorite oxides with 2 La on cation sites and 1 anion vacancy, in a cell of 32 formula units, stress-free", "what_changes": "the host", "about": "These values are gathered from the members' own records, and the series may have further members that aren't given here. A pair of members is compared in the methods that have both. The methods disagree on it if two put it in opposite orders, each by more than any stated margin, and it's otherwise too close to tell if one is within that margin. Signs are counted likewise. A percentage is null where the mean size is within the margin. Agreement between methods doesn't show that they're right.", "quantities": [{"quantity": "the polar phase's mean static permittivity", "methods_and_checks": ["DFT, for one domain at 0 K, from structures that the learned potential PET-MAD proposed. Each functional has its own relaxations. Against measurements, the static permittivity of stress-free cells in r²SCAN+rVV10 had errors of −31 to +145% (8 values) in HfO2 and its alloys and −11 to +27% (6 values) in ZrO2 and its alloys."], "members": [{"member": "Hf0.5Zr0.5O2", "r²SCAN+rVV10": 23.9, "r²SCAN": 24.7, "PBEsol": 25.2, "LDA": 23.7, "HSE06": 23.8}, {"member": "HfO2", "r²SCAN+rVV10": 22.0, "r²SCAN": 22.8, "PBEsol": 23.3, "LDA": 22.0, "HSE06": 22.0}, {"member": "ZrO2", "r²SCAN+rVV10": 26.2, "r²SCAN": 27.1, "PBEsol": 27.5, "LDA": 25.8, "HSE06": 26.2}, {"member": "Hf0.75Zr0.25O2", "r²SCAN+rVV10": 22.8, "r²SCAN": 23.5, "PBEsol": 24.1, "LDA": 22.7, "HSE06": 22.7}, {"member": "Hf0.25Zr0.75O2", "r²SCAN+rVV10": 25.1, "r²SCAN": 26.0, "PBEsol": 26.4, "LDA": 24.7, "HSE06": 25.1}], "agreement": {"margin": 0.3, "all methods": {"on_each_member's_sign": {"agree": 5, "disagree": 0}, "on_each_pair's_order": {"agree": 10, "disagree": 0}}, "r²SCAN against r²SCAN+rVV10": {"on_each_member's_sign": {"agree": 5, "disagree": 0}, "on_each_pair's_order": {"agree": 10, "disagree": 0}, "mean_difference": 0.82, "mean_absolute_difference_as_percent_of_the_mean_size": 3.4, "mean_absolute_difference_in_changes_between_members_as_percent_of_their_mean_size": 4.7}, "PBEsol against r²SCAN+rVV10": {"on_each_member's_sign": {"agree": 5, "disagree": 0}, "on_each_pair's_order": {"agree": 10, "disagree": 0}, "mean_difference": 1.3, "mean_absolute_difference_as_percent_of_the_mean_size": 5.4, "mean_absolute_difference_in_changes_between_members_as_percent_of_their_mean_size": 0.0}, "LDA against r²SCAN+rVV10": {"on_each_member's_sign": {"agree": 5, "disagree": 0}, "on_each_pair's_order": {"agree": 10, "disagree": 0}, "mean_difference": -0.22, "mean_absolute_difference_as_percent_of_the_mean_size": 0.9, "mean_absolute_difference_in_changes_between_members_as_percent_of_their_mean_size": 10.3}, "HSE06 against r²SCAN+rVV10": {"on_each_member's_sign": {"agree": 5, "disagree": 0}, "on_each_pair's_order": {"agree": 10, "disagree": 0}, "mean_difference": -0.04, "mean_absolute_difference_as_percent_of_the_mean_size": 0.2, "mean_absolute_difference_in_changes_between_members_as_percent_of_their_mean_size": 2.8}}}, {"quantity": "the polar phase's e33, in C/m²", "methods_and_checks": ["DFT, for one domain at 0 K, from structures that the learned potential PET-MAD proposed. Each functional has its own relaxations. Signs are for an axis along the polarisation, as counted from the fluorite structure. This quantity wasn't checked against measurements in HfO2 or ZrO2."], "members": [{"member": "Hf0.5Zr0.5O2", "r²SCAN+rVV10": -1.54, "r²SCAN": -1.38, "PBEsol": -1.46, "LDA": -1.66, "HSE06": -1.36}, {"member": "HfO2", "r²SCAN+rVV10": -1.46, "r²SCAN": -1.35, "PBEsol": -1.4, "LDA": -1.54, "HSE06": -1.37}, {"member": "ZrO2", "r²SCAN+rVV10": -1.68, "r²SCAN": -1.49, "PBEsol": -1.58, "LDA": -1.83, "HSE06": -1.41}, {"member": "Hf0.75Zr0.25O2", "r²SCAN+rVV10": -1.48, "r²SCAN": -1.35, "PBEsol": -1.41, "LDA": -1.59, "HSE06": -1.34}, {"member": "Hf0.25Zr0.75O2", "r²SCAN+rVV10": -1.62, "r²SCAN": -1.45, "PBEsol": -1.53, "LDA": -1.76, "HSE06": -1.39}], "agreement": {"margin": 0.015, "all methods": {"on_each_member's_sign": {"agree": 5, "disagree": 0}, "on_each_pair's_order": {"agree": 8, "disagree": 1, "too_close_to_tell": 1}}, "r²SCAN against r²SCAN+rVV10": {"on_each_member's_sign": {"agree": 5, "disagree": 0}, "on_each_pair's_order": {"agree": 9, "disagree": 0, "too_close_to_tell": 1}, "mean_difference": 0.152, "mean_absolute_difference_as_percent_of_the_mean_size": 9.8, "mean_absolute_difference_in_changes_between_members_as_percent_of_their_mean_size": 34.5}, "PBEsol against r²SCAN+rVV10": {"on_each_member's_sign": {"agree": 5, "disagree": 0}, "on_each_pair's_order": {"agree": 9, "disagree": 0, "too_close_to_tell": 1}, "mean_difference": 0.08, "mean_absolute_difference_as_percent_of_the_mean_size": 5.1, "mean_absolute_difference_in_changes_between_members_as_percent_of_their_mean_size": 17.2}, "LDA against r²SCAN+rVV10": {"on_each_member's_sign": {"agree": 5, "disagree": 0}, "on_each_pair's_order": {"agree": 10, "disagree": 0}, "mean_difference": -0.12, "mean_absolute_difference_as_percent_of_the_mean_size": 7.7, "mean_absolute_difference_in_changes_between_members_as_percent_of_their_mean_size": 29.3}, "HSE06 against r²SCAN+rVV10": {"on_each_member's_sign": {"agree": 5, "disagree": 0}, "on_each_pair's_order": {"agree": 8, "disagree": 1, "too_close_to_tell": 1}, "mean_difference": 0.182, "mean_absolute_difference_as_percent_of_the_mean_size": 11.7, "mean_absolute_difference_in_changes_between_members_as_percent_of_their_mean_size": 77.6}}}, {"quantity": "the polar phase's d33 with its plane clamped, in pm/V", "methods_and_checks": ["DFT, for one domain at 0 K, from structures that the learned potential PET-MAD proposed. Each functional has its own relaxations. Signs are for an axis along the polarisation, as counted from the fluorite structure. This quantity wasn't checked against measurements in HfO2 or ZrO2."], "members": [{"member": "Hf0.5Zr0.5O2", "r²SCAN+rVV10": -4.36, "r²SCAN": -3.9, "PBEsol": -4.28, "LDA": -4.71, "HSE06": -3.69}, {"member": "HfO2", "r²SCAN+rVV10": -3.93, "r²SCAN": -3.62, "PBEsol": -3.93, "LDA": -4.16, "HSE06": -3.62}, {"member": "ZrO2", "r²SCAN+rVV10": -4.89, "r²SCAN": -4.28, "PBEsol": -4.71, "LDA": -5.29, "HSE06": -3.89}, {"member": "Hf0.75Zr0.25O2", "r²SCAN+rVV10": -4.09, "r²SCAN": -3.7, "PBEsol": -4.05, "LDA": -4.39, "HSE06": -3.58}, {"member": "Hf0.25Zr0.75O2", "r²SCAN+rVV10": -4.69, "r²SCAN": -4.15, "PBEsol": -4.56, "LDA": -5.08, "HSE06": -3.82}], "agreement": {"margin": 0.05, "all methods": {"on_each_member's_sign": {"agree": 5, "disagree": 0}, "on_each_pair's_order": {"agree": 9, "disagree": 0, "too_close_to_tell": 1}}, "r²SCAN against r²SCAN+rVV10": {"on_each_member's_sign": {"agree": 5, "disagree": 0}, "on_each_pair's_order": {"agree": 10, "disagree": 0}, "mean_difference": 0.462, "mean_absolute_difference_as_percent_of_the_mean_size": 10.5, "mean_absolute_difference_in_changes_between_members_as_percent_of_their_mean_size": 29.8}, "PBEsol against r²SCAN+rVV10": {"on_each_member's_sign": {"agree": 5, "disagree": 0}, "on_each_pair's_order": {"agree": 10, "disagree": 0}, "mean_difference": 0.086, "mean_absolute_difference_as_percent_of_the_mean_size": 2.0, "mean_absolute_difference_in_changes_between_members_as_percent_of_their_mean_size": 17.9}, "LDA against r²SCAN+rVV10": {"on_each_member's_sign": {"agree": 5, "disagree": 0}, "on_each_pair's_order": {"agree": 10, "disagree": 0}, "mean_difference": -0.334, "mean_absolute_difference_as_percent_of_the_mean_size": 7.6, "mean_absolute_difference_in_changes_between_members_as_percent_of_their_mean_size": 17.1}, "HSE06 against r²SCAN+rVV10": {"on_each_member's_sign": {"agree": 5, "disagree": 0}, "on_each_pair's_order": {"agree": 9, "disagree": 0, "too_close_to_tell": 1}, "mean_difference": 0.672, "mean_absolute_difference_as_percent_of_the_mean_size": 15.3, "mean_absolute_difference_in_changes_between_members_as_percent_of_their_mean_size": 69.0}}}, {"quantity": "the tetragonal phase's mean static permittivity", "methods_and_checks": ["DFT, for one domain at 0 K, from structures that the learned potential PET-MAD proposed. Each functional has its own relaxations. Against measurements, the static permittivity of stress-free cells in r²SCAN+rVV10 had errors of −31 to +145% (8 values) in HfO2 and its alloys and −11 to +27% (6 values) in ZrO2 and its alloys."], "members": [{"member": "Hf0.5Zr0.5O2", "note": "In r²SCAN+rVV10, r²SCAN, PBEsol and HSE06 the tetragonal cell has distorted with the cell's own period, and only 46 to 61% of the Hf and Zr that could have eight bonds keep them. That can halve its permittivity. The other methods are in a less distorted form. The tetragonal phase's atoms moved further after its cell was relaxed, which leaves a stress of 0.4 GPa in r²SCAN+rVV10.", "r²SCAN+rVV10": 47.2, "r²SCAN": 49.9, "PBEsol": 52.3, "LDA": 61.1, "HSE06": 45.2}, {"member": "HfO2", "note": "In every method the tetragonal cell has distorted with the cell's own period, and only 30 to 50% of the Hf and Zr that could have eight bonds keep them. That can halve its permittivity.", "r²SCAN+rVV10": 39.4, "r²SCAN": 33.8, "PBEsol": 38.9, "LDA": 33.9, "HSE06": 34.4}, {"member": "ZrO2", "note": "In HSE06 the tetragonal cell has distorted with the cell's own period, and only 72% of the Hf and Zr that could have eight bonds keep them. That can halve its permittivity. The other methods are in a less distorted form.", "r²SCAN+rVV10": 57.6, "r²SCAN": 64.6, "PBEsol": 53.4, "LDA": 40.9, "HSE06": 64.2}, {"member": "Hf0.75Zr0.25O2", "note": "In every method the tetragonal cell has distorted with the cell's own period, and only 27 to 50% of the Hf and Zr that could have eight bonds keep them. That can halve its permittivity. In r²SCAN+rVV10 the tetragonal cell would deform if it were wholly free, so its permittivity is only that of a held cell. The other methods weren't tested for that. The tetragonal phase's ions don't respond linearly to fields of ±1 MV/cm in r²SCAN+rVV10, so its linear values may hold only for much smaller ones. The tetragonal phase's atoms moved further after its cell was relaxed, which leaves a stress of 0.6 GPa in r²SCAN+rVV10.", "PBEsol": 38.8, "LDA": 33.5, "HSE06": 30.7}, {"member": "Hf0.25Zr0.75O2", "note": "In r²SCAN the tetragonal cell has distorted with the cell's own period, and only 50% of the Hf and Zr that could have eight bonds keep them. That can halve its permittivity. The other methods are in a less distorted form.", "r²SCAN+rVV10": 69.1, "r²SCAN": 55.8, "PBEsol": 66.9, "LDA": 45.0}]}, {"quantity": "the monoclinic phase's mean static permittivity", "methods_and_checks": ["DFT, for one domain at 0 K, from structures that the learned potential PET-MAD proposed. Each functional has its own relaxations. Against measurements, the static permittivity of stress-free cells in r²SCAN+rVV10 had errors of −31 to +145% (8 values) in HfO2 and its alloys and −11 to +27% (6 values) in ZrO2 and its alloys."], "members": [{"member": "Hf0.5Zr0.5O2", "r²SCAN+rVV10": 19.3, "r²SCAN": 19.7, "PBEsol": 20.2, "LDA": 19.1, "HSE06": 19.0}, {"member": "HfO2", "r²SCAN+rVV10": 18.1, "r²SCAN": 18.5, "PBEsol": 19.0, "LDA": 18.1, "HSE06": 17.9}, {"member": "ZrO2", "r²SCAN+rVV10": 20.6, "r²SCAN": 21.1, "PBEsol": 21.5, "LDA": 20.2, "HSE06": 20.3}, {"member": "Hf0.75Zr0.25O2", "r²SCAN+rVV10": 18.6, "r²SCAN": 19.1, "PBEsol": 19.6, "LDA": 18.6, "HSE06": 18.4}, {"member": "Hf0.25Zr0.75O2", "r²SCAN+rVV10": 20.0, "r²SCAN": 20.5, "PBEsol": 20.9, "LDA": 19.7, "HSE06": 19.7}], "agreement": {"margin": 0.2, "all methods": {"on_each_member's_sign": {"agree": 5, "disagree": 0}, "on_each_pair's_order": {"agree": 10, "disagree": 0}}, "r²SCAN against r²SCAN+rVV10": {"on_each_member's_sign": {"agree": 5, "disagree": 0}, "on_each_pair's_order": {"agree": 10, "disagree": 0}, "mean_difference": 0.46, "mean_absolute_difference_as_percent_of_the_mean_size": 2.4, "mean_absolute_difference_in_changes_between_members_as_percent_of_their_mean_size": 4.7}, "PBEsol against r²SCAN+rVV10": {"on_each_member's_sign": {"agree": 5, "disagree": 0}, "on_each_pair's_order": {"agree": 10, "disagree": 0}, "mean_difference": 0.92, "mean_absolute_difference_as_percent_of_the_mean_size": 4.8, "mean_absolute_difference_in_changes_between_members_as_percent_of_their_mean_size": 3.1}, "LDA against r²SCAN+rVV10": {"on_each_member's_sign": {"agree": 5, "disagree": 0}, "on_each_pair's_order": {"agree": 10, "disagree": 0}, "mean_difference": -0.18, "mean_absolute_difference_as_percent_of_the_mean_size": 0.9, "mean_absolute_difference_in_changes_between_members_as_percent_of_their_mean_size": 17.2}, "HSE06 against r²SCAN+rVV10": {"on_each_member's_sign": {"agree": 5, "disagree": 0}, "on_each_pair's_order": {"agree": 10, "disagree": 0}, "mean_difference": -0.26, "mean_absolute_difference_as_percent_of_the_mean_size": 1.3, "mean_absolute_difference_in_changes_between_members_as_percent_of_their_mean_size": 4.7}}}]}